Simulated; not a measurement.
{"formula": "Cd2OS", "space_group": "I-42d", "property": "effective masses", "method": {"name": "r²SCAN without spin–orbit coupling or phonons, as the bare bands' conductivity masses, averaged over each edge's carriers at 300 K", "program": "The DFT code and BoltzTraP2 26.3.1"}, "notes": ["A carrier's mass is the harmonic mean over directions.", "The distance to the next band is the least at one k-point, among the states within 0.1 eV of the edge.", "The remaining notes are on the crystal's structure and ground state.", "The gap of an oxide of Zn, Cd, In or tetravalent Sn in r²SCAN is often half the real one."], "caution": "Some of these results are doubtful; see the notes after them.", "structure": {"cell": {"a": 5.477, "c": 10.806}, "sites": [["Cd", "8d", 0.1973, 0.25, 0.125], ["O", "4a", 0, 0, 0], ["S", "4b", 0, 0, 0.5]], "relaxed_in": "r²SCAN", "starting_structure": "a calculated one from the Alexandria database"}, "values": {"electron_mass_mₑ": 0.12, "electron_masses_by_direction_mₑ": {"in the ab plane": 0.13, "along c": 0.11}, "electron_density_of_states_mass_mₑ": 0.11, "effective_density_of_conduction_states_at_300_K_per_cm3": 9.7e+17, "conduction_bottom_at": "Γ", "distance_to_the_next_conduction_band_eV": 3.39, "hole_mass_mₑ": 1.1, "hole_masses_by_direction_mₑ": {"in the ab plane": 1.7, "along c": 0.61}, "hole_density_of_states_mass_mₑ": 1.3, "effective_density_of_valence_states_at_300_K_per_cm3": 3.8e+19, "valence_top_at": "Γ", "distance_to_the_next_valence_band_eV": 0.07}, "ground_state": {"method": "r²SCAN", "program": "dft", "energy_above_hull_meV_per_atom": 72, "magnetic_order": "none"}, "notes_on_the_results": {"notes": ["The gap of these bands, 0.65 eV, is well under HSE06's with spin–orbit coupling, 1.32, so a light band's mass is probably too light."], "on_the_method": {"known_error": "These bands' gap is far from HSE06's, which our tests don't cover, and a light band's mass can then be off by a factor of two or more."}}, "run_times": {"this_property": ["r²SCAN single point with band energies, 4 runs (8 atoms, 147 k-points): from 14 s (bands at 46 k-points) to 23 s (bands at 139 k-points) on 4 vCPUs (Intel Xeon), summing to 70 s.", "r²SCAN single point with band energies, 2 runs (8 atoms, 147 k-points, bands at 320 k-points): 9 to 16 s each on 16 vCPUs (AMD EPYC).", "BoltzTraP2, band interpolation and Boltzmann transport (8 atoms, 4 bands, 316 irreducible k-points): 18 s on 4 vCPUs (AMD EPYC).", "Together these used 13 vCPU-minutes."]}}